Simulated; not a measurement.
{"formula": "CaY2Pt2", "space_group": "P4/mbm", "property": "orbital make-up of the electronic states", "method": {"name": "r²SCAN, with Löwdin's projections of the states", "program": "our DFT code", "known_error": "In our tests on 61 crystals, our DFT code and VASP agreed within 0.05 eV on a centre and 1 point on a share nine times in ten, but another choice of orbitals often changes a share by 10 to 60% of itself, and typically moves a centre by 0.1 eV, or by 0.3 for an early metal's d and 0.7 for a metal's p."}, "notes": ["Our DFT code projects the states on free atoms' orbitals, made orthogonal by Löwdin's method, and our own script averages over energy, so counts and shares are approximate.", "A shell's centre is the mean energy of the middle 80% of its filled states, over all its element's atoms, and its marks are the means around their 10% and 90% points. Its count includes its share of the bonds, so a formally empty shell has one too.", "Energies are from the Fermi level, and states are counted down to −12 eV, or −17 for Y 4d. A shell may have gaps between its marks, so its centre is a mean and needn't be a level. Weight in a distant band can pull a mark far out, and the centre too.", "Densities of states are of both spins, and are converged to about 5%, except beside narrow peaks and in dips. Those at the Fermi level are averaged over about 0.1 eV, so beside a steep edge they take in its tail.", "The rest of the states lies in shells that aren't named, such as most elements' outer s, or in no orbital, as between the atoms. Most metals' empty p shells aren't projected on, so their neighbours' counts and shares take in part of that weight.", "The empty d shell of Ca is projected on for the shares, and not for the counts.", "The d shells of Ca and Y are wide enough to take in part of the neighbours' states, so their weight in the filled states and at the Fermi level can be too high.", "These states are calculated without spin–orbit coupling, which would split Pt 5d."], "values": {"filled_shells": {"Y 4d": {"electrons_per_atom": 2.0, "centre_eV": -2.54, "lower_mark_eV": -4.5, "upper_mark_eV": -0.3}, "Pt 5d": {"electrons_per_atom": 9.1, "centre_eV": -3.43, "lower_mark_eV": -4.2, "upper_mark_eV": -2.5}}, "states_at_the_fermi_level_per_eV_per_atom": 0.79, "mean_states_per_eV_per_atom_in_ranges_from_the_fermi_level": {"−1.5 to 0 eV": 0.46, "−0.3 to 0 eV": 0.61, "0 to 0.3 eV": 0.69, "0 to 1.5 eV": 0.91}, "shares_at_the_fermi_level_percent": {"Y 4d": 48, "Ca 3d": 14, "Pt 5d": 8, "the rest": 30}, "states_at_the_fermi_level_per_eV_per_atom_of_its_element": {"Ca 3d": 0.57, "Y 4d": 0.95, "Pt 5d": 0.16}}, "structure": {"cell": {"a": 7.845, "c": 3.878}, "sites": [["Ca", "2a", 0, 0, 0], ["Y", "4h", 0.1558, 0.6558, 0.5], ["Pt", "4g", 0.3622, 0.8622, 0]], "relaxed_in": "r²SCAN", "starting_structure": "a calculated one from the Alexandria database"}, "ground_state": {"method": "r²SCAN", "program": "our DFT code", "energy_above_hull_meV_per_atom": 40, "magnetic_order": "none"}, "notes_on_the_results": {"notes": ["Within 1.5 eV of the Fermi level the density of states, per eV and atom and averaged over about 0.1 eV, is highest (1.60) at +0.70 eV. It stays above half of that from +0.43 to +0.88 eV. Within 1.5 eV of the Fermi level it is lowest (0.25) at −0.80 eV."]}, "run_times": {"this_property": ["Our DFT code, r²SCAN single point with density of states, 2 runs (10 atoms, 225 k-points, 1,377-point k-mesh for the density of states): 18 to 31 s each on 16 vCPUs.", "Of these, the runs added for the analysis of the shells (methods run: r²SCAN) used 8.3 vCPU-minutes.", "Of these, the runs added for the analysis of the Fermi level (methods run: r²SCAN) used 4.8 vCPU-minutes.", "A calculation may also rest on runs that weren't added for it."]}}